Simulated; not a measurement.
{"formula": "Ba4SrF10", "space_group": "I4/m", "property": "large polarons", "method": {"name": "r²SCAN, by Fröhlich's model and Feynman's solution of it, from the band masses, the Born charges and the vibrations at Γ", "program": "dft", "known_error": "In our tests on six simple semiconductors and halides, the electrons' coupling lay within 20% of the value that follows from measurements in five (listed by Devreese, arXiv:cond-mat/0004497) and was half of it in CuCl (whose measured phonon we took from memory), and holes, edges of d or f bands and compounds of Pb, Bi or Po weren't tested."}, "notes": ["Masses are in electron masses, at the polar phonons' energy from each band edge, and α is the Fröhlich coupling. The model leaves out short-range forces, which can trap a carrier whatever its α.", "Here k is in the reciprocal vectors of the cell that is given.", "The remaining notes are on the crystal's structure and ground state.", "The gap of a halide in r²SCAN is typically 25 to 35% too narrow, by our tests."], "caution": "Some of these results are doubtful; see the notes after them.", "values": {"electron_frohlich_coupling": 3.97, "electron_polaron_binding_meV": 182, "electron_polaron_mass_m_e": 1.3, "hole_frohlich_coupling": null, "hole_polaron_binding_meV": null, "hole_polaron_mass_m_e": null, "mean_longitudinal_polar_phonon_meV": 43}, "structure": {"cell": {"a": 9.664, "c": 6.119}, "sites": [["Ba", "8h", 0.2024, 0.3991, 0], ["Sr", "2a", 0, 0, 0], ["F", "4d", 0, 0.5, 0.25], ["F", "16i", 0.0967, 0.1931, 0.2406]], "relaxed_in": "r²SCAN", "starting_structure": "a calculated one from the Alexandria database"}, "ground_state": {"method": "r²SCAN", "program": "dft", "energy_above_hull_meV_per_atom": 8, "magnetic_order": "none"}, "notes_on_the_results": {"notes": ["ε∞ is 2.25 and ε₀ is 7.56, and 1/ε∞ − 1/ε₀, as a mean over directions, is 0.311. The longitudinal polar modes that screen most lie at about 43 meV.", "Electrons, at Γ: the conductivity mass is 0.52, and α uses ⟨√m⟩² = 0.52. Summed over the polar modes, α is 3.97, and with a mean phonon of 43 meV the length √(ħ/2mω) is 13.1 Å. The polaron is bound by 182 meV, and its mass is 1.3.", "Holes, at a point near k = (0.5, 0, 0): the conductivity mass is 3.8, and α uses ⟨√m⟩² = 6.0. Summed over the polar modes, α is 13.50, and with a mean phonon of 43 meV the length √(ħ/2mω) is 3.9 Å. The polaron is bound by 957 meV, and its mass is 3100. With the band's anisotropy, the coupling is taken to add to the polaron's mass as α = 15.10 would in a round band. By direction and band, the masses run from about 2.7 to 16 or more, so one mass stands for them only roughly. The polaron's binding and mass are unsure, since so strongly coupled a carrier may well trap itself and hop, which a large polaron's model doesn't describe. None of these numbers for the holes counts as a value, since in r²SCAN another valley at a point near k = (0.24, 0.26, 0.51), or a flat stretch of the band, lies within 0.05 eV of their edge, and the model leaves that out."]}, "run_times": {"this_property": ["r²SCAN DFPT Γ-point phonons, permittivity and Born charges with their ground state (15 atoms, 32 k-points, further k-points of its own for the field's response): 25 s on 16 vCPUs (AMD EPYC).", "r²SCAN single point with band energies, 2 runs (15 atoms, 32 k-points): 7 s (bands at 49 k-points) and 13 s (bands at 196 k-points) on 16 vCPUs (AMD EPYC).", "r²SCAN single point with band energies, 2 runs (15 atoms, 32 k-points, bands at 15 k-points): 9 to 10 s each on 4 vCPUs (AMD EPYC).", "Together these used 13 vCPU-minutes."]}}